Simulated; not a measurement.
{"formula": "Fe2MoSi", "space_group": "P4/mmm", "property": "magnetocrystalline anisotropy and orbital moments", "method": {"name": "r²SCAN with spin–orbit coupling, in the projected form, by second variation, summed by tetrahedra", "program": "dft", "known_error": "On 20 ferromagnetic metals in our tests, given their measured structures and orders, it had the measured easy direction for 16 and the anisotropy constant within a factor of two for 10, but another order can reverse its sign. r²SCAN has no unique form for spins that can tilt. On 60 random magnets with small cells, in the DFT code but with smearing, older PAW data and coarser k-meshes, the spin–orbit part in its multicollinear form, which we trust less, differed from the projected form's by a median of 21%, and had the other sign for 6. In the projected form, second variation came within 10% of self-consistent runs for 56 of the 58 of those that had both."}, "notes": ["The anisotropy is for 0 K, and includes the dipolar energy. We haven't tested the orbital moments against measurements.", "The remaining notes are on the crystal's structure and ground state.", "r²SCAN puts the magnetic metals Cr, Fe and Co too low in energy beside many of their compounds, so one that has been made can seem unstable, most of all where that element is among its competing phases.", "r²SCAN can give a metal moments that are too large, or that the real one lacks, and can choose the wrong order."], "structure": {"cell": {"a": 2.96, "c": 5.685}, "sites": [["Fe", "2g", 0, 0, 0.2694], ["Mo", "1c", 0.5, 0.5, 0], ["Si", "1d", 0.5, 0.5, 0.5]], "relaxed_in": "r²SCAN", "starting_structure": "a calculated one from the Alexandria database"}, "values": {"anisotropy_constant_MJ_per_m3": 1.46, "anisotropy_energy_meV_per_magnetic_atom": 0.23, "easy_axis": "c", "direction_is_clear_of_the_k_point_error": true, "orbital_moments_μB": {"spins along c": {"Fe": 0.053}, "spins along a": {"Fe": 0.05}}}, "ground_state": {"method": "r²SCAN", "program": "dft", "energy_above_hull_meV_per_atom": 198, "magnetic_order": "antiferromagnetic"}, "notes_on_the_results": {"notes": ["In the calculated order, spins are parallel out to 2.62 Å, and opposed in all of the Fe–Fe pairs at 2.96 Å and in all at 3.06 Å. The real crystal's pattern can be another.", "Spin–orbit coupling is added to the collinear state by second variation. In r²SCAN the spin moments within atomic spheres are Fe ±2.26 μB.", "The easy axis is c. Spins at right angles to it, along a, cost 0.227 meV per magnetic atom more, so K = 1.46 MJ/m³, to within about 0.01 from the k-points and how they are summed.", "In meV per magnetic atom, the energy along a less that along c is made of +0.199 from spin–orbit coupling in second variation with smearing, +0.002 from removing the smearing and +0.026 from the dipolar fields between the atoms (without a sample's shape). Half the change in each element's spin–orbit energy is Fe +0.072, Mo +0.129, Si −0.001. That splits what two elements cause together equally between them, and would add up to the first part if second order were exact.", "Orbital moments are means over a site's atoms, projected on orthogonalised (Löwdin) atomic orbitals, in second variation, and positive where parallel to the atom's spin.", "The dipolar part is summed over the spin density of the run without spin–orbit coupling. It leaves out each atom's field on itself, taking an atom to be all the points that lie nearest to it. With touching spheres as the atoms, it would be +0.023 meV per magnetic atom, in place of +0.026.", "In its projected form, r²SCAN sees the spin density only along the direction that is being tested, so a tilt of the spins away from that direction has no exchange field.", "The finest k-mesh has 4,096 points. The directions' energies are summed on it by tetrahedra, which have no smearing but converge more slowly with the k-mesh. The density, the spin and orbital moments and the elements' shares have a Gaussian smearing of 0.1 eV. The PAW data and the cutoff, of 561 eV, are the defaults of the DFT code."]}, "run_times": {"this_property": ["r²SCAN single point (8 atoms, 512 k-points, spin-polarised): 25 s on 4 vCPUs (Intel Xeon).", "NumPy and SciPy, dipolar sum over the spin density: 5 s on 4 vCPUs (Intel Xeon).", "r²SCAN single point with force-theorem magnetic anisotropy, continued from the converged state, 2 runs (8 atoms, 512 k-points, spin-polarised): 69 s and 3.4 min (4,096-point k-mesh for the non-self-consistent bands) on 4 vCPUs (Intel Xeon).", "Together these used 20 vCPU-minutes."]}}